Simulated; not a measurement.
{"formula": "Tl2VBr4F2", "space_group": "I4/mmm", "property": "magnetic ordering temperature, exchange couplings and magnons", "method": {"name": "r²SCAN+U+rVV10 (U = 1 eV on V) fit to collinear orders' energies, with a classical Monte Carlo", "program": "The DFT code and UppASD 6.0.2", "known_error": "On oxides and fluorides with a U it was mostly too low, and came within a quarter of the measured ordering temperature for 7 of 9 in our first test but only 1 of 11 in a second, where it gave 0.1 to 2 times the measured one, and it was far too high for a ferromagnetic iodide."}, "notes": ["The couplings are from the energies of collinear orders, with the relaxed crystal held. 12 runs were made, in cells of up to 36 atoms. The k-meshes have 16 to 32 points.", "The magnons are from linear spin-wave theory without anisotropy.", "The Curie–Weiss temperature is much rougher than an ordering temperature, and can have the wrong sign where couplings compete.", "A coupling's neighbours are the number of such pairs that an atom of its first site has, on average.", "With the same couplings, quantum spins S would have mean-field and Curie–Weiss temperatures (S + 1)/S times as large as these classical ones.", "With a U the couplings and magnons may still be too strong. Classical spins order too low, which can hide that in the temperature.", "The values leave out spin–orbit coupling.", "The remaining notes are on the crystal's structure and ground state.", "In our tests on five chlorides and bromides, the gap in r²SCAN with a U was up to 1.5 eV too narrow. We have tested no fluoride, whose gap may be several eV too narrow.", "r²SCAN+U+rVV10 can choose the wrong magnetic order, or give one to a crystal that really has none.", "A U can give moments to a compound with one d electron that really has none, as it does the metal SrVO₃, and VO₂, whose ions really pair."], "caution": "Some of these results are doubtful; see the notes after them.", "values": {"neel_temperature_K": 1.8, "mean_field_temperature_K": 2.6, "curie_weiss_temperature_K": -5.0, "model_keeps_the_order": true, "magnon_bandwidth_meV": 2.0, "fastest_magnon_speed_km_per_s": 1.3, "slowest_magnon_speed_km_per_s": 0.68, "mean_spins_with_what_they_induce_μB": {"V": 1.0}, "chief_couplings": [{"pair": "V–V", "distance_Å": 6.76, "neighbours": 8, "spins": "opposed", "J_meV": -0.12}, {"pair": "V–V", "distance_Å": 7.4, "neighbours": 4, "spins": "parallel", "J_meV": -0.08}]}, "structure": {"cell": {"a": 7.404, "c": 8.545}, "sites": [["Tl", "4d", 0, 0.5, 0.25], ["V", "2a", 0, 0, 0], ["Br", "8h", 0.2416, 0.2416, 0], ["F", "4e", 0, 0, 0.206]], "relaxed_in": "r²SCAN+U+rVV10 (U = 1 eV on V)", "starting_structure": "a calculated one, made by putting other elements into a structure from the Materials Project or the Crystallography Open Database and relaxing it with the learned potential PET-OMat"}, "ground_state": {"method": "r²SCAN+U+rVV10", "program": "dft", "energy_above_hull_meV_per_atom": 51, "magnetic_order": "antiferromagnetic"}, "notes_on_the_results": {"notes": ["They are fitted to E = −Σ J e·e over pairs of unit vectors, so a positive J favours parallel spins. There are 3 couplings, out to 8.5 Å, which take in those of longer bonds. Of the couplings, 1 is too small to tell from none, and taken as none. The fit misses the energies by 0.01 meV per spin, where those energies span 1.0 meV per spin.", "All of one atom's couplings add up to: V +0.68 meV. In such a sum each counts as positive where it favours this order. In the model, parallel spins lie 0.99 meV per spin above this order, with the structure held.", "In the model this order is stable against every small turn, so no spiral, canting or other order lies lower.", "Couplings that oppose this order cancel 31% of those that favour it. The Monte Carlo's figure is sensitive to errors in that share.", "The remaining notes are on the crystal's structure and ground state.", "The crystal's relaxation began in space group Fmmm with 9 atoms in the primitive cell, and ended within 0.03 Å of the higher symmetry of space group I4/mmm."]}, "run_times": {"this_property": ["r²SCAN+U+rVV10 single point, 4 runs (18 atoms, spin-polarised): from 20 s (3×3×3 k-mesh) to 28 s (18 k-points) on 4 vCPUs (Intel Xeon), summing to 95 s.", "r²SCAN+U+rVV10 single point, 8 runs (spin-polarised): from 7 s (18 atoms, 32 k-points) to 30 s (36 atoms, 16 k-points) on 16 vCPUs (Intel Xeon), summing to 2.4 min.", "UppASD, classical Heisenberg Monte Carlo temperature scan with the model's ground state and spin waves (2 spins and 12 couplings per cell, supercells of some thousands of spins): 19 s on 16 vCPUs (Intel Xeon).", "Together these used 49 vCPU-minutes."]}}